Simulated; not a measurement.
{"formula": "GeSi2S6", "space_group": "C2/c", "property": "electronic permittivity and Born charges", "method": {"name": "HSE06 perturbation theory, with the ions held, on the structure from r²SCAN", "program": "dft", "known_error": "In our tests of HSE06 on 19 crystals without moments, the electronic permittivity was typically 2% from the measured one, and at worst 35% too low."}, "notes": ["Those differ slightly, which adds to the error of any difference between the runs, and can by itself fail a check.", "The indices and the reflectance, at normal incidence, hold well below the gap and above the vibrations, and the polarisability is by Clausius and Mossotti's relation. A single permittivity is a mean over directions, and the single index and the reflectance follow from the mean electronic permittivity. The principal indices are listed lowest first, and the birefringence is their spread.", "Tensors have x along a and y in the plane of a and b, and a Born tensor is that of the atom at its site's listed position, with a row for each direction of the field. An element's sites are numbered in the structure's order.", "The structure's stability wasn't tested in HSE06.", "The remaining notes are on the crystal's structure and ground state.", "The gap in r²SCAN is typically 20 to 30% too narrow, by our tests."], "caution": "Some of these results are doubtful; see the notes after them.", "structure": {"cell": {"a": 12.438, "b": 12.749, "c": 5.824, "beta": 116.71}, "sites": [["Ge", "4e", 0, 0.2118, 0.25], ["Si", "8f", 0.2203, 0.4191, 0.3531], ["S", "8f", 0.0993, 0.1031, 0.5835], ["S", "8f", 0.1194, 0.2913, 0.1137], ["S", "8f", 0.1698, 0.4324, 0.6561]], "relaxed_in": "r²SCAN", "starting_structure": "a calculated one from the Alexandria database"}, "values": {"electronic_permittivity": 4.97, "refractive_index": 2.23, "principal_refractive_indices": [2.164, 2.24, 2.282], "birefringence": 0.118, "reflectance_below_the_gap": 0.145, "electronic_polarisability_Å3_per_formula_unit": 28.0, "electronic_permittivity_tensor": [[5.12, 0, 0.19], [0, 5.02, 0], [0.19, 0, 4.77]], "born_charges_e": [{"site": "Ge", "mean": 3.01, "tensor": [[3.28, 0, 0.65], [0, 3.17, 0], [0.48, 0, 2.58]]}, {"site": "Si", "mean": 3.07, "tensor": [[3.26, 1.02, 0.16], [-0.98, 3.11, 0.61], [0.18, -0.42, 2.84]]}, {"site": "S1", "mean": -1.56, "tensor": [[-2.08, 0.41, -0.73], [0.61, -1.16, 0.46], [-0.76, 0.51, -1.44]]}, {"site": "S2", "mean": -1.45, "tensor": [[-1.63, -1.02, -0.29], [-0.72, -1.85, -0.43], [-0.17, -0.3, -0.86]]}, {"site": "S3", "mean": -1.56, "tensor": [[-1.18, 0.21, 0.53], [0.21, -1.69, -0.78], [0.52, -0.8, -1.83]]}]}, "ground_state": {"method": "r²SCAN", "program": "dft", "energy_above_hull_meV_per_atom": 64, "magnetic_order": "none"}, "notes_on_the_results": {"notes": ["The field's k-mesh was a little too coarse. So HSE06's response is corrected by two thirds of the change that r²SCAN shows from that mesh to a converged one, since HSE06's electronic permittivity changed by about that share in our tests. Uncorrected, the mean electronic permittivity is 4.85."]}, "run_times": {"this_property": ["HSE06 single point (18 atoms, 12 k-points): 17 s on 16 vCPUs (AMD EPYC).", "HSE06 DFPT permittivity and Born charges with their ground state (18 atoms, 12 k-points): 7.6 min on 32 vCPUs (AMD EPYC).", "r²SCAN DFPT permittivity and Born charges with their ground state (18 atoms, 12 k-points): 62 s on 16 vCPUs (AMD EPYC).", "r²SCAN DFPT permittivity and Born charges with their ground state (18 atoms, 45 k-points, further k-points of its own for the field's response): 33 s on 16 vCPUs (AMD EPYC).", "Together these used 4.5 vCPU-hours."]}}